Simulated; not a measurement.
{"formula": "RuRh2PtGa4", "space_group": "R-3m", "property": "electric field gradients and quadrupole couplings", "method": {"name": "r²SCAN", "program": "dft", "known_error": "These runs use's own PAW data, which differ from the ground state's."}, "notes": ["The gradients are for atoms at rest. Vzz is the tensor's principal value of largest size. A coupling is the size of eQVzz/h, for the isotope's tabulated quadrupole moment Q (Stone, IAEA, INDC(NDS)-0833, 2021). A site's number counts its element's sites in the structure's order.", "Spin–orbit coupling is left out, which can move the gradients at and beside Pt. In our tests it moved some heavy elements' by next to nothing, and Bi's in Bi₂Se₃ by over half.", "We haven't compared a gradient at Pt with measurement, so the known error doesn't cover it."], "caution": "Some of these results are doubtful; see the notes after them.", "values": {"sites": {"Ru": {"Vzz_1e21_V_per_m2": -1.93, "asymmetry": 0.0, "isotope": "101Ru", "quadrupole_coupling_size_MHz": 21.5, "highest_NQR_line_MHz": 6.45}, "Rh": {"Vzz_1e21_V_per_m2": 0.51, "asymmetry": 0.0}, "Pt": {"Vzz_1e21_V_per_m2": 3.88, "asymmetry": 0.0, "Vzz_axis": "along c (towards a neighbouring Ga)"}, "Ga1": {"Vzz_1e21_V_per_m2": -1.24, "asymmetry": 0.0, "isotope": "69Ga", "quadrupole_coupling_size_MHz": 5.11, "highest_NQR_line_MHz": 2.56}, "Ga2": {"Vzz_1e21_V_per_m2": 2.04, "asymmetry": 0.0, "isotope": "69Ga", "quadrupole_coupling_size_MHz": 8.45, "highest_NQR_line_MHz": 4.22}}}, "structure": {"cell": {"a": 4.268, "c": 20.978}, "sites": [["Ru", "3a", 0, 0, 0], ["Rh", "6c", 0, 0, 0.2472], ["Pt", "3b", 0, 0, 0.5], ["Ga", "6c", 0, 0, 0.1216], ["Ga", "6c", 0, 0, 0.3718]], "relaxed_in": "r²SCAN", "starting_structure": "a calculated one from the Alexandria database"}, "ground_state": {"method": "r²SCAN", "program": "dft", "energy_above_hull_meV_per_atom": 60, "magnetic_order": "none"}, "notes_on_the_results": {"notes": ["By Löwdin's projections in the DFT code, Pt's d orbitals hold 9.00 electrons, and dxy + dx²−y² − (dxz + dyz)/2 − dz² is −0.01, with z along the axis of Vzz. These counts move charge from anions to cations, so they compare only between sites with like neighbours, and to about 0.03 electron. A positive imbalance makes Vzz more positive, but uneven p orbitals, which aren't counted, often outweigh it.", "The gradient at Pt is what is left of large parts that cancel.", "At Ru, Rh, Ga1 and Ga2, a coarser mesh of k-points may change the gradient by up to a quarter, or by 0.04 × 10²¹ V/m² where it is small."]}, "run_times": {"this_property": ["r²SCAN single point with electric field gradients (8 atoms, 4,000 k-points): 54 s on 4 vCPUs (Intel Xeon).", "r²SCAN single point with electric field gradients on a coarser k-mesh as a check (8 atoms, 1,728 k-points): 33 s on 4 vCPUs (Intel Xeon).", "r²SCAN single point (8 atoms, 864 k-points): 25 s on 4 vCPUs (AMD EPYC).", "Together these used 7.5 vCPU-minutes."]}}